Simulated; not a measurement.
{"formula": "NaBa4U3O12", "space_group": "Im-3m", "property": "refractive index and optical absorption", "method": {"name": "r²SCAN+U by independent particles, moved to HSE06's gap, without excitons, local fields, phonons or spin–orbit coupling", "program": "dft", "known_error": "We have no test on magnets, and in our tests on 54 other crystals with direct gaps over 1.2 eV, it missed the refractive index measured below the gap by 3% on average."}, "notes": ["In a magnet one shift for all transitions is crude, and those within an ion's own shell, which colour many such crystals, are missing. With uranium, spin–orbit coupling could lower the edge by anything from almost nothing to about 1.2 eV, and no value from this spectrum is corrected for that. If p, d or f levels of uranium form a band edge, spin–orbit coupling mixes them, which can brighten a weak or forbidden transition, though not one that parity forbids. r²SCAN+U misplaces the f levels of uranium, so the transitions from or to them are unreliable.", "Spin–orbit coupling, which is left out, splits a partly filled f shell, and may change the gap and this spectrum markedly.", "The onsets share the error of HSE06's gap. We have no test on such magnets, and in our tests on four magnetic dioxides of actinides HSE06 missed the measured gap by 0.3 eV on average.", "The remaining notes are on the crystal's structure and ground state.", "The ground state's moments on uranium are the spins alone, without the orbital moments that spin–orbit coupling brings. The real moments on uranium, and their order, may be quite different, or they may vanish.", "In our tests on UO₂, CeO₂ and CeF₃, the gap in r²SCAN+U was about 1 to 3 eV too narrow (against the measured gaps in Chen and Kaltsoyannis, J. Phys. Chem. C 126, 11426, 2022; Lukens et al., Chemical Science, 2023; and Itoh et al., Journal of Luminescence, 2009).", "With spin–orbit coupling a gap in r²SCAN+U is usually too narrow, so it needn't be nearer the real one than the gap without.", "r²SCAN+U can choose the wrong magnetic order, or give one to a crystal that really has none."], "caution": "The crystal's structure or ground state is in some doubt; see the notes after the results.", "structure": {"cell": {"a": 8.776}, "sites": [["Na", "2a", 0, 0, 0], ["Ba", "8c", 0.25, 0.25, 0.25], ["U", "6b", 0, 0.5, 0.5], ["O", "12d", 0.25, 0, 0.5], ["O", "12e", 0.2697, 0, 0]], "relaxed_in": "r²SCAN+U (U = 1 eV on uranium)", "starting_structure": "a calculated one from the Alexandria database"}, "values": {"refractive_index_at_long_wavelengths": 1.96, "electronic_permittivity": 3.85, "refractive_index_at_589_nm": 2.0, "abbe_number": 37, "onset_of_direct_absorption_at_1_per_μm_eV": 4.66, "onset_above_band_gap_eV": 0.84, "onset_of_direct_absorption_at_10_per_μm_eV": 5.82, "direct_absorption_at_589_nm_per_μm": 0, "efficiency_of_an_ideal_solar_cell_0.5_μm_thick_by_direct_absorption_percent": 0.0}, "ground_state": {"method": "r²SCAN+U", "program": "dft", "energy_above_hull_meV_per_atom": 0, "magnetic_order": "antiferromagnetic"}, "notes_on_the_results": {"notes": ["Every transition is moved up by 1.28 eV, which makes the least direct gap 3.83 eV, as in HSE06. That is also its band gap, to within 0.02 eV. The calculated cell, of 40 atoms, is nearly 8 copies of a smaller one, whose bands it folds together, so the least direct gap here may be an indirect gap of that smaller cell.", "The transition across r²SCAN+U's least direct gap is forbidden or nearly so: its Kane energy 2|p|²/m is under 0.01 eV. The first transition at that point whose mean Kane energy is 1 eV or more lies 2.01 eV higher.", "Direct absorption that is under 1 per μm, but can still matter in a thick piece, begins at the least direct gap of 3.83 eV.", "Up to 11 eV, the mean ε₂, smoothed by 0.1 eV, has a peak of 8.6 at 8.8 eV.", "The remaining notes are on the crystal's structure and ground state.", "The ground state's band edges weren't searched for again with spin–orbit coupling, so its gap with that may be too wide."]}, "run_times": {"this_property": ["HSE06 single point with band energies, 2 runs (40 atoms, 3×3×3 k-mesh, bands at 3 k-points, spin-polarised): 4.9 to 11 min each on 32 vCPUs.", "PBEsol+U single point, 2 runs (40 atoms, 4 k-points, spin-polarised): 35 to 51 s each on 4 vCPUs (Intel Xeon).", "PBEsol+U search for the lowest filling of the orbitals (40 atoms, 4 k-points, spin-polarised, light settings): 30 s on 4 vCPUs (Intel Xeon).", "r²SCAN+U single point with independent-particle optics, 2 runs (40 atoms, 54 k-points, spin-polarised): 1.9 min (1 k-point for the optics, 179 empty bands) and 49 min (248 empty bands, k·p interpolation between the k-points) on 16 vCPUs (Intel Xeon).", "Together these used 22 vCPU-hours."]}}